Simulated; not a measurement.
{"material": "Ti2Rh", "structure_type": "space group I4/mmm", "space_group": "I4/mmm (139)", "method": "Plane-wave PAW DFT, on a perfect, fully ordered crystal. r²SCAN, PBEsol and RPBE each relaxed it at 0 K within its space group, and searched its primitive cell for a lower electronic or magnetic state. Each keeps its own lattice. The main method is r²SCAN, whose lattice and moments any further method takes, with no such search. Spin–orbit coupling is left out unless it's named. The linearised Boltzmann equation was solved with harmonic phonons and their couplings from density-functional perturbation theory. It leaves out thermal expansion, anharmonicity, defects, and scattering by other electrons or by spins. A mean resistivity is that of the mean conductivity. A mean free path is the Fermi surface's ρλ over the resistivity, unless it's weighted by the current.", "lab_check": "This method missed its lab check. At room temperature the main method differed from the measured phonon-limited resistivities of 10 compounds by a factor of 1.6 on average (7 too low). Studies of one compound can differ by 70%. It differed from 16 less certain values, most of which include defects' resistance, by a factor of 1.9 on average (15 too low).", "conventional_cell_by_method": {"r²SCAN": {"a_A": 3.0495, "c_A": 9.8109}, "PBEsol": {"a_A": 3.0332, "c_A": 9.6863}, "RPBE": {"a_A": 3.091, "c_A": 9.9307}}, "primitive_cell_in_r²SCAN": {"vectors_A": [[-1.5248, 1.5248, 4.9054], [1.5248, -1.5248, 4.9054], [1.5248, 1.5248, -4.9054]], "fractional_sites": [["Ti", 0.3384, 0.3384, 0.0], ["Ti", 0.6616, 0.6616, 0.0], ["Rh", 0.0, 0.0, 0.0]]}, "by_method": {"r²SCAN": {"resistivity_uohm_cm": {"295 K": {"along a": 8.07, "along c": 15.7, "mean": 9.63}, "373 K": {"along a": 10.6, "along c": 20.8, "mean": 12.7}, "673 K": {"along a": 20.7, "along c": 40.6, "mean": 24.7}}, "at_295_K": {"mean_free_path_nm": {"along a": 16.0, "along c": 14.0}, "current_weighted_mean_free_path_nm": {"along a": 16.4, "along c": 15.4}}, "on_the_0_K_Fermi_surface": {"electron_phonon_coupling": 0.16, "transport_coupling": {"along a": 0.142, "along c": 0.158}, "log_mean_phonon_meV": 24.7, "squared_plasma_energy_eV2": {"along a": 18.8, "along c": 10.5}}}, "PBEsol": {"resistivity_uohm_cm": {"295 K": {"along a": 8.12, "along c": 14.4, "mean": 9.5}, "373 K": {"along a": 10.7, "along c": 19.1, "mean": 12.6}, "673 K": {"along a": 21.2, "along c": 37.9, "mean": 24.8}}, "at_295_K": {"mean_free_path_nm": {"along a": 15.3, "along c": 14.1}, "current_weighted_mean_free_path_nm": {"along a": 15.9, "along c": 15.4}}, "on_the_0_K_Fermi_surface": {"electron_phonon_coupling": 0.16, "transport_coupling": {"along a": 0.143, "along c": 0.153}, "log_mean_phonon_meV": 24.2, "squared_plasma_energy_eV2": {"along a": 18.9, "along c": 11.3}}}, "RPBE": {"resistivity_uohm_cm": {"295 K": {"along a": 9.58, "along c": 17.5, "mean": 11.3}, "373 K": {"along a": 12.7, "along c": 23.2, "mean": 14.9}, "673 K": {"along a": 25.1, "along c": 46.6, "mean": 29.7}}, "at_295_K": {"mean_free_path_nm": {"along a": 13.8, "along c": 12.4}, "current_weighted_mean_free_path_nm": {"along a": 14.4, "along c": 13.7}}, "on_the_0_K_Fermi_surface": {"electron_phonon_coupling": 0.162, "transport_coupling": {"along a": 0.145, "along c": 0.158}, "log_mean_phonon_meV": 22.6, "squared_plasma_energy_eV2": {"along a": 16.4, "along c": 9.68}}}, "r²SCAN with spin–orbit coupling": {"resistivity_uohm_cm": {"295 K": {"along a": 8.11, "along c": 15.9, "mean": 9.7}, "373 K": {"along a": 10.7, "along c": 21.0, "mean": 12.8}, "673 K": {"along a": 20.8, "along c": 40.9, "mean": 24.9}}, "at_295_K": {"mean_free_path_nm": {"along a": 15.9, "along c": 13.9}, "current_weighted_mean_free_path_nm": {"along a": 16.3, "along c": 15.3}}, "on_the_0_K_Fermi_surface": {"electron_phonon_coupling": 0.161, "transport_coupling": {"along a": 0.143, "along c": 0.158}, "log_mean_phonon_meV": 24.7, "squared_plasma_energy_eV2": {"along a": 18.7, "along c": 10.4}}}}, "mean_resistivity_at_295_K": {"range_across_methods_as_percent_of_their_mean": 18.0, "over_copper's_in_the_same_functional": {"r²SCAN": 5.81, "PBEsol": 5.86, "RPBE": 6.05, "r²SCAN with spin–orbit coupling": 5.85}}, "convergence_in_r²SCAN_at_295_K": {"meshes": {"electrons": [25, 25, 25], "phonons": [5, 5, 5], "scattering": [20, 20, 20]}, "compared_with": {"electrons": [42, 42, 42], "phonons": [7, 7, 7], "scattering": [28, 28, 28]}, "largest_change_of_the_resistivity_along_an_axis_percent": 0.2}, "run_times": ["r²SCAN relaxation of the crystal, with a search for lower electronic states, in the DFT code (3 atoms): 268 s on 32 vCPUs (AMD EPYC 9755).", "PBEsol relaxation of the crystal, with a search for lower electronic states, in the DFT code (3 atoms): 344 s on 32 vCPUs (Intel Xeon).", "RPBE relaxation of the crystal, with a search for lower electronic states, in the DFT code (3 atoms): 282 s on 32 vCPUs (AMD EPYC 9755).", "r²SCAN phonons and phonon-limited resistivity, in the DFT code, 2 runs (3 atoms): 1,767 to 3,622 s each on 32 vCPUs (Intel Xeon).", "PBEsol phonons and phonon-limited resistivity, in the DFT code, 2 runs (3 atoms): 1,045 to 1,084 s each on 32 vCPUs (AMD EPYC 9755, Intel Xeon).", "RPBE phonons and phonon-limited resistivity, in the DFT code, 2 runs (3 atoms): 413 to 1,011 s each on 32 vCPUs (AMD EPYC, AMD EPYC 9755).", "r²SCAN with spin–orbit coupling phonons and phonon-limited resistivity, in the DFT code, 2 runs (3 atoms): 16,008 to 17,531 s each on 32 vCPUs (AMD EPYC, AMD EPYC 9755).", "r²SCAN phonons and phonon-limited resistivity, in the DFT code (3 atoms): 755 s on one H100."]}